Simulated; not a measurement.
{"formula": "NaHg6F12", "space_group": "R-3", "property": "plasma frequency and Fermi velocity", "method": {"name": "r²SCAN", "program": "The DFT code and BoltzTraP2 26.3.1", "known_error": "In our tests on 28 metals, its plasma frequencies missed the measured ones by 13% in the median and were mostly too high, most of all in the magnets Fe and FeSn, at 1.7 and 2.6 times the measured."}, "notes": ["BoltzTraP2 interpolated the bands from 376 irreducible k-points. The sums over the Fermi surface are at 300 K, without spin–orbit coupling. The plasma frequency is Drude's, unscreened. All electrons are taken to have one mean free path λ, which isn't calculated. Correlations that make electrons heavier are left out."], "values": {"plasma_frequency_eV": 2.33, "rms_fermi_velocity_1e5_m_per_s": 6.37, "resistivity_times_mean_free_path_1e-16_ohm_m2": 59.3, "lowest_plasma_frequency_eV": 2.29, "highest_plasma_frequency_eV": 2.35, "resistivity_times_mean_free_path_along_best_axis_1e-16_ohm_m2": 58.9, "resistivity_times_mean_free_path_along_worst_axis_1e-16_ohm_m2": 60.0}, "structure": {"cell": {"a": 10.383, "c": 9.446}, "sites": [["Na", "3a", 0, 0, 0], ["Hg", "18f", 0.0531, 0.2632, 0.6534], ["F", "18f", 0.0384, 0.2186, 0.3962], ["F", "18f", 0.04, 0.213, 0.8918]], "relaxed_in": "r²SCAN", "starting_structure": "a calculated one from the Alexandria database"}, "ground_state": {"method": "r²SCAN", "program": "dft", "energy_above_hull_meV_per_atom": 37, "magnetic_order": "none"}, "notes_on_the_results": {"notes": ["The plasma frequency is 2.35 eV in the ab plane and 2.29 along c, with a root mean square of 2.33. On their own k-mesh, these sums have 0.079 states per eV and atom at the Fermi level.", "The resistivity times λ is 58.9 × 10⁻¹⁶ Ω m² in the ab plane and 60.0 along c, with a harmonic mean of 59.3.", "The remaining notes are on the crystal's structure and ground state.", "The ground state's Fermi level lies about 1.5 eV above a gap of about 1.5 eV, with 1 electron between them for every 19 atoms."]}, "run_times": {"this_property": ["r²SCAN single point with band energies, 5 runs (19 atoms, 160 k-points): from 18 s (bands at 50 k-points) to 66 s (bands at 320 k-points) on 16 vCPUs (Intel Xeon), summing to 3.5 min.", "BoltzTraP2, band interpolation and Boltzmann transport, 3 runs (19 atoms): from 3 s (1 band, 50 irreducible k-points) to 4 s (2 bands, 376 irreducible k-points) on 4 vCPUs (Intel Xeon), summing to 11 s.", "Together these used 57 vCPU-minutes."]}}